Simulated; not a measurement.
{"material": "amorphous SiO₂/largely crystalline HfO₂ with an oxide layer of La, at 3.6×10¹⁴ cations/cm²", "family": "thinner and thicker dipole layers between amorphous silica and largely crystalline hafnia", "design": {"dopant": "La", "codopant": null, "share": 50, "cations": 4}, "added_cations_1e14_per_cm2": {"La": 3.63}, "method": "Learned potentials made this structure. NEP89 quenched the two films, and PET-MAD relaxed them, and then, with every mass set to 25 u, melted the middle of the stack at 5000 K, held it at 3200 K for 4.5 ps, cooled it to 1400 K in 9 ps and then to 100 K, and relaxed it. r²SCAN at 500 eV (PAW, Γ point, dipole correction) then relaxed it for up to 12 steps, towards 0.12 eV/Å. Atoms tagged 0 stayed where the potentials put them, and those tagged 2 moved as one body. The undoped stacks' and crystalline oxides' values were calculated beforehand in the DFT code, with the same PAW files. A threshold shift is the vacuum step of a blank, which is the same stack with a layer of HfO₂, less this stack's. The blank's layer has as many cations as this one. What HSE06 adds to the blank is taken from a blank with eight. No cell was tested for whether bonds still join the silica to the hafnia.", "check_against_measurements": "At this dose the method failed its check. With La, Al and Y, mean shifts from the blank were 0.165 V off, where predicting no shift gives 0.166, though the three came out in the measured order. From the stack with no layer, which wasn't the check's zero, they were 0.05 V off. The measured values were interpolated or scaled from other doses, and the other elements and quantities are unchecked at this one. Measured with La alone, in other stacks: −55 mV for each 10¹⁴/cm² (Suarez-Segovia et al., IEEE Electron Device Letters), and −0.35 V from a cap of unknown dose (Sato et al., VLSI Symposium 2008).", "limits": "There is no silicon channel, gate metal or fixed charge, and the layer was put at the interface by hand. The potentials have no explicit long-range electrostatics. PET-MAD's energies favour large dipoles more than r²SCAN's do, so it probably exaggerates differences between layers. The slab's free faces can set its gap. The melt's height is fixed by an assumed volume for each oxide, which the added thickness mostly repeats.", "note": "This is one small glass. Its step scatters from glass to glass by 0.6 to 1.2 V, depending on the layer, so only the mean of many is a prediction. A state's shares are as the DFT code divides it among the atoms, and another division would give other shares.", "zero_of_the_shifts": "The blank only adds HfO₂ to HfO₂, which should shift nothing, yet its vacuum step lies 0.21 ± 0.05 V from that of the stack with no layer, for an unknown cause. So the zero of these shifts is unsure by about that much, and those from the blank were mostly more negative than the measured ones.", "threshold_shift_of_all_cells_V": {"mean": -0.358, "standard_error": 0.069, "cells": 128, "mean_from_the_stack_with_no_layer": -0.145}, "r2SCAN": {"vacuum_step_hafnia_less_silica_eV": -2.238, "slab_gap_eV": 3.865, "highest_filled_state_shares": {"O": 0.95, "Si": 0.04, "Hf": 0.0, "La": 0.01}, "lowest_empty_state_shares": {"O": 0.39, "Si": 0.0, "Hf": 0.61, "La": 0.0}, "threshold_shift_V": -0.237, "largest_force_left_eV_per_angstrom": 0.098, "dopants": {"La": {"effective_coordination_number": 4.03, "oxygen_bond_angstrom": 2.349, "share_of_its_oxygens_on_Si": 0.88, "share_of_its_oxygens_on_Hf": 0.44}}, "Si_O_Si_bridges": 40, "oxygens_on_one_Si": 16, "O_O_bonds": 0}, "structure_from_the_learned_potentials": {"cell_angstrom": [10.5, 10.5, 28.0], "elements": "O O O O O O Si Si Si O O O Si O Si Si Si Si O O O O O Si O O O Si O O Si O O O Si O O O Si O O Si O O O O O Si Si O Si O O O O O Si O O Si O Si O Si Si Si O O Si O O O O Hf Hf O Hf Hf O O Hf O O O Hf O O O O O O O Hf O Hf O O O O O Hf Hf O O O Hf Hf Hf O Hf O Hf O O O Hf O Hf O O O O O Hf O O O O O Hf O O Hf O Hf O O O Hf O O Hf Hf O La O O La La O La O O O", "tags": "1100110000001101000110000111010110110110110000010000101110000101010101111222211212222121212221212122212221121111211212122121111222121111111122121111111111", "positions_angstrom": [[8.562, 6.724, 12.587], [2.919, 5.471, 10.461], [2.245, 6.961, 6.001], [9.739, 0.756, 5.214], [0.794, 1.256, 11.109], [7.327, 10.046, 9.998], [4.377, 3.445, 6.782], [8.325, 4.834, 6.563], [2.793, 5.748, 6.929], [3.972, 4.904, 6.15], [1.731, 2.239, 8.852], [9.006, 8.667, 5.542], [3.58, 2.099, 12.996], [3.088, 8.452, 14.137], [6.05, 4.673, 8.79], [8.018, 0.234, 11.291], [5.438, 9.182, 6.619], [8.047, 7.608, 6.339], [8.058, 1.578, 6.985], [3.204, 2.197, 11.385], [3.98, 7.83, 10.616], [2.16, 9.079, 7.752], [0.265, 2.458, 6.791], [9.608, 6.411, 8.574], [4.755, 3.789, 8.342], [6.948, 3.857, 9.921], [0.517, 6.048, 11.835], [0.543, 10.16, 11.267], [3.973, 8.956, 5.943], [8.983, 4.234, 11.607], [6.451, 1.424, 6.863], [8.4, 1.768, 10.889], [4.593, 3.212, 13.714], [10.213, 9.863, 7.421], [9.418, 5.801, 11.603], [1.186, 3.738, 11.052], [1.187, 9.284, 5.344], [5.487, 5.975, 9.544], [10.454, 4.869, 15.355], [9.506, 5.06, 7.675], [9.181, 6.242, 10.074], [1.839, 5.14, 11.593], [5.422, 9.258, 8.262], [1.712, 4.614, 7.401], [3.032, 2.526, 6.669], [6.487, 8.022, 6.212], [5.645, 2.652, 6.151], [3.941, 6.518, 9.743], [9.346, 2.083, 6.125], [3.34, 6.514, 8.242], [2.411, 8.58, 6.216], [6.914, 4.845, 7.409], [7.173, 10.475, 12.656], [8.411, 7.38, 7.948], [0.698, 9.405, 9.897], [9.491, 10.048, 11.783], [1.835, 2.377, 10.494], [0.404, 7.352, 8.345], [8.251, 6.157, 5.626], [1.647, 2.975, 7.423], [6.047, 0.08, 6.059], [1.632, 9.171, 14.035], [5.942, 1.275, 8.396], [7.746, 3.258, 11.213], [10.173, 9.781, 5.8], [5.838, 10.429, 9.316], [8.738, 3.546, 5.641], [4.846, 0.112, 10.519], [0.667, 8.96, 8.365], [4.366, 0.744, 13.368], [1.575, 9.772, 12.457], [10.176, 3.812, 14.239], [2.616, 5.11, 12.982], [1.849, 4.437, 21.253], [8.846, 4.431, 21.259], [0.097, 0.296, 20.962], [0.102, 7.02, 22.355], [6.988, 8.705, 18.42], [5.497, 7.718, 17.427], [7.1, 5.546, 20.975], [9.045, 0.366, 17.039], [7.1, 0.297, 20.969], [5.351, 5.877, 22.786], [0.081, 3.017, 20.771], [3.598, 1.768, 22.354], [6.007, 8.377, 14.331], [1.847, 0.628, 22.772], [3.22, 3.808, 16.792], [5.346, 3.065, 22.739], [10.485, 9.364, 17.018], [1.857, 8.32, 22.718], [3.616, 8.27, 20.766], [0.093, 1.769, 22.354], [7.475, 9.664, 16.78], [3.607, 7.023, 22.354], [1.798, 9.197, 18.963], [8.853, 8.318, 22.732], [8.421, 7.256, 18.372], [1.853, 5.881, 22.778], [1.841, 3.067, 22.721], [5.352, 9.682, 21.25], [10.377, 8.257, 18.687], [8.849, 0.622, 22.779], [3.602, 0.297, 20.96], [5.357, 8.319, 22.729], [6.942, 3.184, 18.552], [3.783, 8.346, 18.608], [5.352, 4.432, 21.262], [3.194, 6.515, 18.318], [3.867, 2.813, 18.441], [1.746, 3.934, 19.031], [4.579, 7.842, 15.508], [5.344, 0.622, 22.777], [8.585, 1.875, 18.328], [0.333, 6.443, 18.038], [7.096, 1.769, 22.361], [5.33, 9.56, 19.193], [8.848, 9.682, 21.252], [5.577, 2.049, 17.733], [8.855, 5.875, 22.783], [3.606, 3.018, 20.773], [8.859, 1.015, 15.181], [3.604, 5.544, 20.97], [1.838, 10.428, 17.071], [3.323, 9.043, 16.766], [5.298, 4.178, 19.199], [7.282, 4.429, 17.064], [8.84, 3.066, 22.737], [7.094, 3.015, 20.776], [1.85, 9.686, 21.246], [8.863, 9.649, 19.103], [0.098, 5.543, 20.969], [1.955, 5.306, 17.541], [2.938, 1.125, 18.159], [10.404, 2.887, 18.636], [8.934, 4.301, 19.139], [0.408, 1.41, 17.399], [1.493, 5.402, 15.49], [3.278, 4.426, 14.662], [4.329, 5.95, 15.256], [0.096, 8.268, 20.769], [7.104, 7.022, 22.361], [8.81, 5.558, 17.483], [7.106, 8.267, 20.771], [6.476, 1.658, 14.221], [10.38, 4.127, 16.927], [9.336, 6.034, 15.561], [4.74, 9.178, 12.213], [0.098, 1.72, 13.726], [0.243, 8.42, 14.229], [8.499, 8.267, 14.103], [2.252, 2.493, 13.883], [1.595, 0.014, 15.023], [6.96, 2.952, 12.583]]}, "structure_after_r2SCAN": {"cell_angstrom": [10.5, 10.5, 28.0], "elements": "O O O O O O Si Si Si O O O Si O Si Si Si Si O O O O O Si O O O Si O O Si O O O Si O O O Si O O Si O O O O O Si Si O Si O O O O O Si O O Si O Si O Si Si Si O O Si O O O O Hf Hf O Hf Hf O O Hf O O O Hf O O O O O O O Hf O Hf O O O O O Hf Hf O O O Hf Hf Hf O Hf O Hf O O O Hf O Hf O O O O O Hf O O O O O Hf O O Hf O Hf O O O Hf O O Hf Hf O La O O La La O La O O O", "tags": "1100110000001101000110000111010110110110110000010000101110000101010101111222211212222121212221212122212221121111211212122121111222121111111122121111111111", "positions_angstrom": [[8.339, 6.733, 12.48], [2.812, 5.465, 10.431], [2.245, 6.961, 6.001], [9.739, 0.756, 5.214], [0.579, 1.319, 11.009], [7.249, 10.099, 9.998], [4.377, 3.445, 6.782], [8.325, 4.834, 6.563], [2.793, 5.748, 6.929], [3.972, 4.904, 6.15], [1.731, 2.239, 8.852], [9.006, 8.667, 5.542], [3.2, 2.2, 13.094], [2.647, 8.575, 14.152], [6.05, 4.673, 8.79], [7.837, 0.239, 11.342], [5.438, 9.182, 6.619], [8.047, 7.608, 6.339], [8.058, 1.578, 6.985], [2.991, 2.255, 11.451], [3.906, 7.796, 10.621], [2.16, 9.079, 7.752], [0.265, 2.458, 6.791], [9.608, 6.411, 8.574], [4.755, 3.789, 8.342], [6.921, 3.825, 9.897], [0.354, 6.098, 11.793], [0.351, 10.226, 11.213], [3.973, 8.956, 5.943], [8.84, 4.226, 11.68], [6.451, 1.424, 6.863], [8.259, 1.801, 11.135], [4.192, 3.279, 13.896], [10.213, 9.863, 7.421], [9.265, 5.804, 11.574], [1.008, 3.796, 10.987], [1.187, 9.284, 5.344], [5.449, 5.938, 9.589], [9.95, 5.126, 15.294], [9.506, 5.06, 7.675], [9.075, 6.165, 10.027], [1.679, 5.197, 11.53], [5.422, 9.258, 8.262], [1.712, 4.614, 7.401], [3.032, 2.526, 6.669], [6.487, 8.022, 6.212], [5.645, 2.652, 6.151], [3.9, 6.48, 9.75], [9.346, 2.083, 6.125], [3.34, 6.514, 8.242], [2.411, 8.58, 6.216], [6.914, 4.845, 7.409], [6.966, 10.432, 12.675], [8.411, 7.38, 7.948], [0.626, 9.418, 9.893], [9.317, 10.068, 11.749], [1.684, 2.424, 10.478], [0.404, 7.352, 8.345], [8.251, 6.157, 5.626], [1.647, 2.975, 7.423], [6.047, 0.08, 6.059], [1.213, 9.328, 13.998], [5.942, 1.275, 8.396], [7.555, 3.304, 11.285], [10.173, 9.781, 5.8], [5.768, 10.443, 9.309], [8.738, 3.546, 5.641], [4.753, 0.146, 10.498], [0.667, 8.96, 8.365], [3.969, 0.828, 13.455], [1.362, 9.852, 12.412], [9.725, 4.055, 14.19], [2.409, 5.205, 12.943], [1.17, 4.746, 21.169], [8.167, 4.74, 21.176], [-0.582, 0.605, 20.878], [-0.576, 7.33, 22.271], [6.348, 9.114, 18.333], [4.91, 8.012, 17.427], [6.422, 5.855, 20.891], [8.456, 0.709, 16.945], [6.422, 0.606, 20.885], [4.673, 6.186, 22.702], [-0.597, 3.327, 20.687], [2.92, 2.077, 22.27], [5.564, 8.481, 14.335], [1.168, 0.937, 22.688], [2.589, 4.054, 16.782], [4.667, 3.374, 22.655], [9.833, 9.654, 16.903], [1.179, 8.63, 22.634], [2.938, 8.579, 20.682], [-0.585, 2.078, 22.27], [6.737, 10.213, 16.759], [2.928, 7.332, 22.27], [1.143, 9.498, 18.874], [8.174, 8.627, 22.648], [7.784, 7.646, 18.128], [1.174, 6.19, 22.694], [1.162, 3.376, 22.637], [4.674, 9.992, 21.166], [9.73, 8.576, 18.582], [8.17, 0.932, 22.695], [2.923, 0.606, 20.876], [4.678, 8.628, 22.645], [6.295, 3.557, 18.45], [3.153, 8.631, 18.529], [4.673, 4.741, 21.178], [2.594, 6.791, 18.24], [3.237, 3.065, 18.395], [1.097, 4.246, 18.986], [4.096, 8.018, 15.494], [4.665, 0.932, 22.693], [7.94, 2.248, 18.188], [-0.282, 6.753, 17.982], [6.418, 2.078, 22.278], [4.663, 9.895, 19.122], [8.169, 9.991, 21.168], [4.963, 2.377, 17.666], [8.177, 6.184, 22.699], [2.928, 3.327, 20.689], [8.404, 1.34, 15.086], [2.926, 5.854, 20.886], [1.238, 10.674, 16.964], [2.709, 9.275, 16.697], [4.637, 4.492, 19.128], [6.649, 4.807, 16.976], [8.161, 3.375, 22.653], [6.416, 3.325, 20.692], [1.172, 9.996, 21.162], [8.228, 9.978, 19.032], [-0.58, 5.852, 20.885], [1.339, 5.596, 17.483], [2.379, 1.367, 18.008], [9.758, 3.204, 18.559], [8.278, 4.656, 19.054], [-0.183, 1.662, 17.456], [0.989, 5.65, 15.419], [2.861, 4.589, 14.708], [3.888, 6.113, 15.297], [-0.582, 8.577, 20.685], [6.426, 7.332, 22.277], [8.207, 5.888, 17.376], [6.428, 8.576, 20.687], [6.094, 1.715, 14.203], [9.799, 4.424, 16.862], [8.811, 6.28, 15.458], [4.324, 9.272, 12.205], [-0.407, 2.045, 13.462], [-0.153, 8.537, 14.147], [8.104, 8.314, 13.933], [1.806, 2.628, 13.83], [1.082, 0.2, 14.924], [6.636, 3.09, 12.577]]}, "run_times": ["melt and quench of 2 cells with the learned potential PET-MAD, 64 runs (154 atoms): 1,943 to 4,357 s each on 4 vCPUs (AMD EPYC, Intel Xeon).", "r²SCAN relaxation, 128 runs (154 atoms): 103 to 865 s each on 16 vCPUs (AMD EPYC, Intel Xeon).", "HSE06 single point, 4 runs (154 atoms): 361 to 417 s each on 16 vCPUs (AMD EPYC)."]}